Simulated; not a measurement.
{"formula": "TiPdAg", "space_group": "I4mm", "property": "relaxed structure and formation energy", "method": {"name": "r²SCAN", "program": "dft", "known_error": "On alloys and other crystals with few anions or none in our tests, it missed measured formation enthalpies by 0.05 eV per atom and volumes by 1.5% on average. Its competing phases and elements may have used any of our builds. Put on one zero, their energies agreed within 0.13 meV per atom in nine of ten, but about one magnetic run in fifty ended in another state."}, "notes": ["A learned potential took the relaxation's first steps, and DFT finished it. No distortion of lower symmetry was looked for, except any that an order of spins or orbitals brings, so the crystal may be unstable against one.", "The hull is built from a list of measured and predicted phases of these elements, in the same method. Most of those were relaxed by a learned potential and then loosely by DFT, which in a few left the potential's cell as it was.", "In our tests the cohesive energies of 22 transition metals missed by 0.4 eV per atom on average, and a compound carries its elements' errors in proportion.", "The states at the Fermi level are averaged over about 0.1 eV.", "The formation energy is relative to ω-Ti (lower in r²SCAN than its usual form), fcc Pd (ferromagnetic in r²SCAN, unlike the real metal; the moments lower that metal by about 10 meV per Pd atom) and fcc Ag.", "Our list of phases has no other structure of this formula, so none was compared."], "values": {"formation_energy_eV_per_atom": -0.339, "energy_above_hull_meV_per_atom": 31, "cohesive_energy_eV_per_atom": 4.22, "band_gap_eV": 0.0, "states_at_fermi_level_per_eV_per_atom": 0.51, "unenhanced_sommerfeld_coefficient_mJ_per_K2_per_mol_of_atoms": 1.21, "density_g_per_cm3": 9.08, "volume_Å3_per_atom": 15.98, "magnetic_order": "none", "dimensions_of_bonding": 3, "is_polar": true, "nearest_neighbours_Å": {"Ti–Pd": 2.67, "Pd–Ag": 2.78}, "neighbours": {"Ti": "5 Pd (4 at 2.67 and 1 at 3.06 Å), 5 Ag at 2.80 Å and 4 Ti at 3.33 Å", "Pd": "5 Ti (4 at 2.67 and 1 at 3.06 Å) and 5 Ag (1 at 2.78 and 4 at 2.81 Å)", "Ag": "5 Pd (1 at 2.78 and 4 at 2.81 Å), 5 Ti at 2.80 Å and 4 Ag at 3.33 Å"}, "shortest_distances_of_other_pairs_Å": {"Pd–Pd": 3.33}, "lowest_mixture_of_other_formulas": [{"formula": "Ti2Pd3", "space_group": "Cmcm", "share_of_atoms": 0.417, "formation_energy_eV_per_atom": -0.616, "structure_is_from": "the Materials Project"}, {"formula": "Ag", "share_of_atoms": 0.333}, {"formula": "Ti2Pd", "space_group": "I4/mmm", "share_of_atoms": 0.25, "formation_energy_eV_per_atom": -0.453, "structure_is_from": "the Materials Project"}], "energy_above_that_mixture_meV_per_atom": 31}, "structure": {"cell": {"a": 3.331, "c": 8.644}, "sites": [["Ti", "2a", 0, 0, 0], ["Pd", "2a", 0, 0, 0.3541], ["Ag", "2a", 0, 0, 0.6759]], "relaxed_in": "r²SCAN", "before_relaxation": {"source": "a guess, made by putting other elements into a structure that a learned potential had relaxed, and scaling its cell", "space_group": "I4mm", "cell": {"a": 3.362, "c": 8.512}, "sites": [["Ti", "2a", 0, 0, 0], ["Pd", "2a", 0, 0, 0.3491], ["Ag", "2a", 0, 0, 0.6756]]}}, "notes_on_the_results": {"notes": ["No lower state came from starting with parallel or opposed spins."]}, "run_times": {"relaxation_and_ground_state": ["The learned potential PET-MAD, first guess at the structure, which DFT may not use (3 atoms): 11 s on 4 vCPUs (Intel Xeon).", "r²SCAN single point, 9 runs: from 4 s (3 atoms, 784 k-points, light settings) to 23 s (6 atoms, 400 k-points, spin-polarised, light settings) on 4 vCPUs (AMD EPYC), summing to 91 s.", "r²SCAN relaxation (3 atoms, 864 k-points, 5 steps): 10 s on 4 vCPUs (AMD EPYC).", "r²SCAN relaxation (3 atoms, 4,608 k-points, 5 steps): 13 s on 16 vCPUs (AMD EPYC).", "r²SCAN single point with band energies (3 atoms, 864 k-points, bands at 387 k-points): 11 s on 4 vCPUs (AMD EPYC).", "Together these used 12 vCPU-minutes."]}}